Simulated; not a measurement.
{"formula": "Mg2Pd2In", "space_group": "P4/mbm", "property": "relaxed structure and formation energy", "method": {"name": "r²SCAN", "program": "dft", "known_error": "On alloys and other crystals with few anions or none in our tests, it missed measured formation enthalpies by 0.05 eV per atom and volumes by 1.5% on average. Its competing phases and elements may have used any of our builds. Put on one zero, their energies agreed within 0.13 meV per atom in nine of ten, but about one magnetic run in fifty ended in another state."}, "notes": ["A learned potential took the relaxation's first steps, and DFT finished it. No distortion of lower symmetry was looked for, except any that an order of spins or orbitals brings, so the crystal may be unstable against one.", "The hull is built from a list of measured and predicted phases of these elements, in the same method. Most of those were relaxed by a learned potential and then loosely by DFT, which in a few left the potential's cell as it was.", "In our tests the cohesive energies of 22 transition metals missed by 0.4 eV per atom on average, and a compound carries its elements' errors in proportion.", "The states at the Fermi level are averaged over about 0.1 eV.", "The formation energy is relative to hcp Mg, fcc Pd (ferromagnetic in r²SCAN, unlike the real metal; the moments lower that metal by about 10 meV per Pd atom) and tetragonal In."], "structure": {"cell": {"a": 7.285, "c": 3.363}, "sites": [["Mg", "4g", 0.151, 0.651, 0], ["Pd", "4h", 0.355, 0.855, 0.5], ["In", "2b", 0, 0, 0.5]], "relaxed_in": "r²SCAN", "before_relaxation": {"source": "a calculated one from the Alexandria database", "space_group": "P4/mbm", "cell": {"a": 7.333, "c": 3.414}, "sites": [["Mg", "4g", 0.1517, 0.6517, 0], ["Pd", "4h", 0.356, 0.856, 0.5], ["In", "2b", 0, 0, 0.5]]}}, "values": {"formation_energy_eV_per_atom": -0.581, "energy_above_hull_meV_per_atom": 34, "cohesive_energy_eV_per_atom": 3.39, "band_gap_eV": 0.0, "states_at_fermi_level_per_eV_per_atom": 0.38, "unenhanced_sommerfeld_coefficient_mJ_per_K2_per_mol_of_atoms": 0.9, "density_g_per_cm3": 7.0, "volume_Å3_per_atom": 17.85, "magnetic_order": "none", "dimensions_of_bonding": 3, "is_polar": false, "nearest_neighbours_Å": {"Mg–Pd": 2.69, "Pd–In": 2.79}, "neighbours": {"Mg": "6 Pd (2 at 2.69 and 4 at 2.73 Å), 1 Mg at 3.11 Å and 4 In at 3.24 Å", "Pd": "6 Mg (2 at 2.69 and 4 at 2.73 Å), 2 In at 2.79 Å and 1 Pd at 2.99 Å", "In": "4 Pd at 2.79 Å, 8 Mg at 3.24 Å and 2 In at 3.36 Å"}, "lowest_mixture_of_other_formulas": [{"formula": "MgPd", "space_group": "Pm-3m", "share_of_atoms": 0.4, "formation_energy_eV_per_atom": -0.717, "structure_is_from": "the Materials Project"}, {"formula": "MgPd2In2", "space_group": "P-3m1", "share_of_atoms": 0.333, "formation_energy_eV_per_atom": -0.617, "structure_is_from": "Alexandria"}, {"formula": "Mg2PdIn", "space_group": "P4/mmm", "share_of_atoms": 0.267, "formation_energy_eV_per_atom": -0.461, "structure_is_from": "Alexandria"}], "energy_above_that_mixture_meV_per_atom": 34}, "notes_on_the_results": {"notes": ["Another structure of this formula, one built by analogy with a form of Ca₂Pd₂In, in space group R-3m, lies 5 meV per atom below the crystal. That structure has a formation energy of −0.587 eV per atom and 17.3 Å³ per atom, and is listed with 10 atoms in its primitive cell. On its own mesh of k-points, that structure's gap is zero in r²SCAN.", "The relaxed crystal is itself among the listed phases, one from Alexandria.", "No lower state came from starting with parallel spins."]}, "run_times": {"relaxation_and_ground_state": ["The learned potential PET-MAD, first guess at the structure, which DFT may not use (10 atoms): 13 s on 4 vCPUs (AMD EPYC).", "r²SCAN single point, 5 runs (10 atoms): from 11 s (180 k-points, spin-polarised, light settings) to 27 s (72 k-points, spin-polarised) on 4 vCPUs (Intel Xeon), summing to 89 s.", "r²SCAN relaxation, 2 runs (10 atoms): 7 s (275 k-points, 4 steps) and 9 s (500 k-points, 5 steps) on 16 vCPUs (AMD EPYC).", "r²SCAN single point with band energies (10 atoms, 252 k-points, bands at 148 k-points): 8 s on 16 vCPUs (AMD EPYC).", "Together these used 13 vCPU-minutes."]}}